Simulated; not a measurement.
{"formula": "KBe2P3O10", "space_group": "C2/c", "property": "refractive index and optical absorption", "method": {"name": "r²SCAN by independent particles, moved to HSE06's gap, without excitons, local fields, phonons or spin–orbit coupling", "program": "dft", "known_error": "In our tests on 54 crystals with direct gaps over 1.2 eV, it missed the refractive index measured below the gap by 3% on average, while Abbe numbers were about a quarter too high, and absorption near the edge was often only half the measured."}, "notes": ["The onsets share the error of HSE06's gap. In our tests on 19 crystals other than halides to which it gave over 6 eV, HSE06 missed the measured gap, mostly an edge of absorption, by 0.65 eV on average, and was usually too narrow.", "The remaining notes are on the crystal's structure and ground state.", "The gap in r²SCAN is typically 20 to 30% too narrow, by our tests."], "values": {"refractive_index_at_long_wavelengths": 1.53, "electronic_permittivity": 2.33, "refractive_index_at_589_nm": 1.53, "birefringence_at_long_wavelengths": 0.007, "birefringence_at_589_nm": 0.007, "abbe_number": 92, "onset_of_direct_absorption_at_1_per_μm_eV": 8.66, "onset_above_band_gap_eV": 1.02, "onset_of_direct_absorption_at_10_per_μm_eV": 9.62, "direct_absorption_at_589_nm_per_μm": 0, "efficiency_of_an_ideal_solar_cell_0.5_μm_thick_by_direct_absorption_percent": 0.0}, "structure": {"cell": {"a": 12.261, "b": 8.524, "c": 8.95, "beta": 119.3}, "sites": [["K", "4e", 0, 0.1938, 0.25], ["Be", "8f", 0.2384, 0.0384, 0.057], ["P", "4e", 0, 0.6043, 0.25], ["P", "8f", 0.176, 0.1886, 0.7407], ["O", "8f", 0.0426, 0.2828, 0.6473], ["O", "8f", 0.1102, 0.4898, 0.8755], ["O", "8f", 0.1637, 0.0659, 0.8536], ["O", "8f", 0.1824, 0.1199, 0.5902], ["O", "8f", 0.2257, 0.1881, 0.1611]], "relaxed_in": "r²SCAN", "starting_structure": "a guess, made by putting other elements into another crystal's structure, and relaxing or resizing it with learned potentials"}, "ground_state": {"method": "r²SCAN", "program": "dft", "energy_above_hull_meV_per_atom": 0, "magnetic_order": "none"}, "notes_on_the_results": {"notes": ["Every transition is moved up by 1.17 eV, which makes the least direct gap 7.67 eV, as in HSE06. The band gap in HSE06 is 7.63 eV, and without phonons nothing is absorbed between the two.", "The transition across r²SCAN's least direct gap, at Γ, is forbidden or nearly so: its Kane energy 2|p|²/m is under 0.01 eV. The first transition at that point whose mean Kane energy is 1 eV or more lies 1.43 eV higher.", "Direct absorption that is under 1 per μm, but can still matter in a thick piece, begins at the least direct gap of 7.67 eV.", "Some polarisation reaches 1 per μm at 8.50 eV, and at 9.05 eV all of them do, a spread of 0.55 eV. The first polarisation lies along b and the last at 47° from a, 90° apart.", "Up to 15 eV, the mean ε₂, smoothed by 0.1 eV, has a peak of 3.1 at 12.4 eV."]}, "run_times": {"this_property": ["HSE06 single point with band energies (32 atoms, 16 k-points, bands at 4 k-points): 17 s on 16 vCPUs (Intel Xeon).", "r²SCAN single point with independent-particle optics (32 atoms, 48 k-points, 184 bands, k·p interpolation between the k-points): 43 s on 16 vCPUs (Intel Xeon).", "r²SCAN single point with independent-particle optics (32 atoms, 48 k-points, 1 k-point for the optics, 63 empty bands): 15 s on 16 vCPUs (Intel Xeon).", "Together these used 20 vCPU-minutes."]}}